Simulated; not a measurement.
{"formula": "Cs2TeO3", "space_group": "P321", "property": "Seebeck coefficient against doping and temperature", "of": {"carriers": "holes"}, "method": {"name": "Boltzmann equation at a constant relaxation time, on HSE06's bands with spin–orbit coupling, as our own script fitted them to its levels and r²SCAN's", "program": "The DFT code and BoltzTraP2 26.3.1", "known_error": "In our only tests with gaps over 1 eV in r²SCAN, on three oxides and TiCoSb, whose gaps reach 2.2 eV, it fell short of all 14 measured coefficients, typically by a third."}, "notes": ["BoltzTraP2 interpolated the bands from 96 k-points that symmetry leaves distinct, and misses further points near the edges by about 1 meV.", "Each mass is that of one parabolic band with as many holes and the same conductivity or Seebeck coefficient.", "The values without an axis are for grains of all orientations side by side.", "While one sign of carrier conducts, the coefficient depends on how the relaxation time changes with energy, and not on its length. The second set of values has scattering in proportion to the density of states, which in doped crystals missed measurements by more, nearly always falling short, and sometimes had the wrong sign.", "Doping only moves the Fermi level in the static crystal's bands, which is crude at 10²¹ per cm³. Phonon drag and polarons are left out, and whether the crystal can be so doped or so heated isn't calculated.", "The remaining notes are on the crystal's structure and ground state.", "The gap in r²SCAN+rVV10 is typically 20 to 30% too narrow, by our tests."], "caution": "Some of these results are doubtful; see the notes after them.", "values": {"net_doping_per_cm3": [1e+18, 1e+19, 1e+20, 1e+21], "seebeck_coefficient_microvolt_per_K": {"300 K": [713, 515, 318, 132], "600 K": [776, 578, 379, 182], "900 K": [798, 599, 401, 200]}, "seebeck_coefficient_with_scattering_by_density_of_states_microvolt_per_K": {"300 K": [659, 461, 266, 96], "600 K": [744, 546, 348, 157], "900 K": [784, 585, 387, 191]}, "seebeck_coefficient_by_axis_microvolt_per_K": {"a": {"300 K": [689, 491, 294, 105], "600 K": [760, 561, 363, 169], "900 K": [790, 591, 393, 194]}, "c": {"300 K": [732, 533, 336, 147], "600 K": [785, 587, 388, 188], "900 K": [802, 603, 405, 202]}}, "conductivity_over_relaxation_time_1e18_per_ohm_m_s": {"300 K": [0.0081, 0.08, 0.79, 6.7], "600 K": [0.0055, 0.055, 0.54, 4.9], "900 K": [0.0041, 0.041, 0.4, 3.7]}, "conductivity_over_relaxation_time_by_axis_1e18_per_ohm_m_s": {"a": {"300 K": [0.0052, 0.052, 0.5, 3.7], "600 K": [0.003, 0.03, 0.29, 2.5], "900 K": [0.0021, 0.021, 0.21, 1.9]}, "c": {"300 K": [0.014, 0.14, 1.4, 13], "600 K": [0.011, 0.11, 1.0, 9.7], "900 K": [0.0081, 0.081, 0.8, 7.4]}}, "fermi_level_below_the_valence_band_top_eV": {"300 K": [-0.16, -0.1, -0.03, 0.04], "600 K": [-0.37, -0.25, -0.13, 0.0], "900 K": [-0.6, -0.42, -0.24, -0.05]}, "conductivity_mass_in_electron_masses": {"300 K": [3.5, 3.5, 3.6, 4.2], "600 K": [5.1, 5.1, 5.2, 5.8], "900 K": [6.9, 6.9, 7.0, 7.6]}, "seebeck_mass_in_electron_masses": {"300 K": [5.5, 5.5, 5.5, 5.1], "600 K": [4.5, 4.5, 4.4, 4.1], "900 K": [3.5, 3.5, 3.5, 3.2]}, "highest_power_factor_over_relaxation_time_1e10_W_per_m_K2_s": {"300 K": 13, "600 K": 16, "900 K": 15}, "doping_at_that_power_factor_per_cm3": {"300 K": 6e+20, "600 K": 9e+20, "900 K": 1e+21}, "seebeck_coefficient_at_that_power_factor_microvolt_per_K": {"300 K": 176, "600 K": 192, "900 K": 200}, "gap_of_these_bands_eV": 4.69}, "structure": {"cell": {"a": 6.721, "c": 7.867}, "sites": [["Cs", "1a", 0, 0, 0], ["Cs", "1b", 0, 0, 0.5], ["Cs", "2d", "1/3", "2/3", 0.1342], ["Te", "2d", "1/3", "2/3", 0.6573], ["O", "6g", 0.14, 0.3898, 0.7653]], "relaxed_in": "r²SCAN+rVV10", "starting_structure": "a calculated one from the Materials Project"}, "ground_state": {"method": "r²SCAN+rVV10", "program": "dft", "energy_above_hull_meV_per_atom": 0, "magnetic_order": "none"}, "notes_on_the_results": {"notes": ["The bands are r²SCAN's, corrected by a fit to HSE06's own levels at 36 k-points. Near the edges the fit misses a point that is left out of it by about 2 meV, on average.", "The bands have a gap of 4.69 eV, against a gap of 3.87 eV in r²SCAN with spin–orbit coupling.", "Within 0.3 eV of their top, the valence bands have maxima at L (3 valleys), at A (one valley, 0.02 eV lower) and at H (2 valleys, in one spin–orbit branch, 0.10 eV lower). Valleys with a barrier of under 15 meV between them count as one. Where the coupling parts the spins, a valley that is named for a point may lie beside it.", "The highest power factor is sought among the dopings of 10¹⁷ to 10²¹ per cm³ that give the coefficient the carriers' own sign, and leave the Fermi level within 0.5 eV of the gap. At 900 K it is still rising at one of those limits."]}, "run_times": {"this_property": ["r²SCAN single point, 2 runs (12 atoms): 9 s (36 k-points) and 19 s (144 k-points) on 4 vCPUs (AMD EPYC).", "r²SCAN single point with band energies, 4 runs (12 atoms, 36 k-points): from 11 s (bands at 15 k-points) to 20 s (bands at 40 k-points) on 4 vCPUs (AMD EPYC), summing to 64 s.", "r²SCAN+SOC single point with band energies, 3 runs (12 atoms, 36 k-points): from 10 s (bands at 6 k-points) to 55 s (bands at 119 k-points) on 16 vCPUs (AMD EPYC), summing to 82 s.", "Gaussian-process model of a hybrid's correction to the bands, 3 runs: 1 to 2 s each on 4 vCPUs (Intel Xeon), summing to 4 s.", "HSE06+SOC single point with band energies, 2 runs (12 atoms, 18 k-points, light settings): 4.1 min (bands at 12 k-points) and 6.5 min (bands at 18 k-points) on 16 vCPUs (AMD EPYC).", "BoltzTraP2, band interpolation and Boltzmann transport (12 atoms, 22 bands, 96 irreducible k-points): 7 s on 4 vCPUs (Intel Xeon).", "BoltzTraP2, band interpolation and search for valleys (12 atoms, 22 bands, 96 irreducible k-points): 2 s on 4 vCPUs (Intel Xeon).", "Together these used 3.3 vCPU-hours."]}}